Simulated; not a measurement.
{"formula": "CaEu2SbO6", "space_group": "P2_1/c", "property": "Mössbauer parameters", "of": {"nucleus": "151Eu"}, "method": {"name": "r²SCAN", "program": "dft", "known_error": "In our tests its isomer shifts missed 26 measured ones by 1.3 mm/s on average, of a range of 14."}, "notes": ["The parameters are for atoms at rest. Velocities are for the γ ray of 21.54 keV. The coupling is eQVzz, for the ground level's tabulated quadrupole moment Q of +903 mb (Stone, IAEA, INDC(NDS)-0833, 2021).", "The isomer shift is against EuF₃, from the density at the nucleus by a straight line that is fitted to the measured shifts of 26 sites. It spreads the shifts of Eu(II) about half as widely again as they are measured. For Eu(III) it has held only in oxides and a fluoride. Beside Cl and Br, r²SCAN left that ion partly divalent, and its shift 4 mm/s too low. We haven't compared this nucleus's calculated couplings with measured ones.", "Spin–orbit coupling is left out, which can move the gradients at and beside Eu and Sb. In our tests it moved some heavy elements' by next to nothing, and Bi's in Bi₂Se₃ by over half.", "The gradients are those of the magnetic state, whose order, uneven filling of the orbitals or slight distortion can give a site a gradient or an asymmetry that the structure's symmetry forbids.", "In a metal, Eu that is really trivalent or of intermediate valence can come out too nearly divalent, with a shift that is several mm/s too low.", "The remaining notes are on the crystal's structure and ground state.", "r²SCAN can make the volume of a compound of divalent Eu 5% too small. It also binds trivalent Eu too weakly, by about 0.6 eV for each Eu atom beyond its usual error, in our test against measurement.", "r²SCAN can choose the wrong magnetic order in a metal."], "caution": "The crystal's structure or ground state is in some doubt; see the notes after the results.", "structure": {"cell": {"a": 5.675, "b": 5.908, "c": 9.959, "beta": 124.93}, "sites": [["Ca", "2a", 0, 0, 0], ["Eu", "4e", 0.2615, 0.0537, 0.7475], ["Sb", "2d", 0.5, 0, 0.5], ["O", "4e", 0.1601, 0.0469, 0.2699], ["O", "4e", 0.2655, 0.6806, 0.0509], ["O", "4e", 0.3888, 0.2191, 0.0637]], "relaxed_in": "r²SCAN", "starting_structure": "a guess, made by putting other elements into another crystal's structure, and relaxing or resizing it with learned potentials"}, "values": {"sites": {"Eu": {"isomer_shift_mm_per_s": -5.8, "quadrupole_coupling_mm_per_s": null}}}, "ground_state": {"method": "r²SCAN", "program": "dft", "energy_above_hull_meV_per_atom": 0, "magnetic_order": "antiferromagnetic", "kind_of_order_is_decided_in_this_method": false}, "notes_on_the_results": {"notes": ["At Eu the calculation gives a quadrupole coupling eQVzz of −18.28 mm/s, from Vzz = −14.5 at 66° to its shortest bond (to O) and η = 0.30, with Vzz in 10²¹ V/m².", "No quadrupole coupling is given as a value, since the f shell isn't half full, and this calculation can't be relied on for which of its orbitals are filled.", "No hyperfine field is given, since in our tests at Eu and Gd its contact part was 3 to 8 times the whole measured field.", "The remaining notes are on the crystal's structure and ground state.", "Its Eu has a moment of about 6 μB, which marks it as trivalent, or nearly so. The real trivalent ion has no moment in its ground state, since its orbital moment, which is left out here, cancels its spin. r²SCAN also puts its one empty majority-spin 4f level at or just above the Fermi level, which closes any real gap or makes it far too narrow.", "The magnetic order is undecided, since the lowest states are too close to rank with confidence.", "r²SCAN puts europium's filled 4f states too high, which often closes a gap. In that functional the crystal's electrons nearly fill whole bands, so the real one may well be a semiconductor."]}, "run_times": {"this_property": ["r²SCAN single point with electric field gradients, 2 runs (20 atoms, spin-polarised): 3.2 min (336 k-points) and 4.7 min (672 k-points) on 16 vCPUs (AMD EPYC)."]}}